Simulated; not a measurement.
{"formula": "Cu6NbVTe8", "space_group": "P-42m", "property": "point defect", "of": {"defect": "Co on Nb's site"}, "method": {"name": "r²SCAN+rVV10 supercell at one k-point, searched from several starting structures in PBEsol, corrected for its size, and set against HSE06's band edges", "program": "VASP 6.6.1, with our DFT code for the band edges and the permittivity, and pydefect 0.10.1 for the correction", "known_error": "Twenty-nine levels of Ti to Cu, nearly all in tetrahedral semiconductors, were 0.2 eV from measured ones on average, but both in gaps of over 3.5 eV were 0.8 too high; formation energies were 0.5 eV off for Schottky and Frenkel pairs, nearly all in halides, and a like calculation of neutral oxygen vacancies was 0.8 eV off."}, "notes": ["Charges from +2 to −4 were calculated, in a supercell of 64 atoms whose images lie 11.8 Å apart. There, at one mean-value k-point, away from Γ, VASP relaxed 35 defect structures with PBEsol, and then, with r²SCAN+rVV10, the best at each charge that the defect held. A relaxation stops, often at its first step in the second functional, once it is predicted to gain under 4 meV more in the first or 8 meV in the second, and that gain is counted. One that runs out of steps may have up to 50 meV left. The size correction (after Kumagai and Oba) uses a static permittivity of 10.5 to 10.6 by axis.", "The remaining notes are on the crystal's structure and ground state.", "r²SCAN+rVV10 puts Cu's and Ag's filled d levels too high, so such a compound's gap is typically 0.6 to 1.1 eV too narrow, and can close."], "caution": "Some of these results are doubtful; see the notes after them.", "structure": {"cell": {"a": 5.877, "c": 11.739}, "sites": [["Cu", "2e", 0.5, 0, 0], ["Cu", "2f", 0.5, 0, 0.5], ["Cu", "2g", 0, 0, 0.2506], ["Nb", "1a", 0, 0, 0], ["V", "1c", 0, 0, 0.5], ["Te", "4n", 0.252, 0.252, 0.3745], ["Te", "4n", 0.2606, 0.2606, 0.8691]], "relaxed_in": "r²SCAN+rVV10", "starting_structure": "a guess, made by putting other elements into another crystal's structure, and relaxing or resizing it with learned potentials"}, "values": {"host_band_gap_eV": 1.35, "stable_charges": [1, 0, -1, -2], "further_charges_may_be_stable": true, "transition_levels": [{"charges": "+1/0", "above_valence_band_eV": null, "below_conduction_band_eV": null}, {"charges": "0/-1", "above_valence_band_eV": null, "below_conduction_band_eV": null}, {"charges": "-1/-2", "above_valence_band_eV": 1.26, "below_conduction_band_eV": 0.09}], "formation_energy_with_fermi_level_at_valence_band_top_eV": {"+1": null, "0": null, "-1": 1.58, "-2": 2.84, "-3": 4.63}, "formation_energy_with_fermi_level_in_mid_gap_eV": 0.9, "growth_for_these_energies": {"favours_the_defect": "most", "chemical_potentials_from_elements_at_0_K_eV": {"Co": -0.28, "Nb": -1.94}, "in_equilibrium_with": ["solid Cu₃VTe₄ from the Materials Project", "solid Cu₅Te₄ from our own calculations", "solid CuCo₂Te₄ (structure by analogy)"]}, "unpaired_electrons": {"+1": 1, "0": 4, "-1": 5, "-2": 4}}, "ground_state": {"method": "r²SCAN+rVV10", "program": "our DFT code", "energy_above_hull_meV_per_atom": 0, "magnetic_order": "none"}, "notes_on_the_results": {"notes": ["Aligned by the mean electrostatic potential, HSE06's valence-band top lies 0.33 eV below r²SCAN+rVV10's, and its conduction-band bottom 0.23 eV above r²SCAN+rVV10's, whose gap is 0.79 eV with the supercell's settings. These values leave out spin–orbit coupling, which narrows the ground state's gap by 0.08 eV. Unless it is said below, a deep level stays put while those edges move, so its depth changes by that edge's shift.", "It isn't clear whether one of its orbitals shifts with a band edge from r²SCAN to HSE06, which leaves its acceptor level (between 0.23 and 0.56 eV above the valence-band top) unsettled.", "At a charge of −2, with four unpaired electrons and 44% of the atoms' spin on one Co, it has 4 Te at 2.60 to 2.66 Å and 6 Cu at 2.81 to 3.09 Å, where Nb had 4 Te at 2.66 Å and 6 Cu at 2.94 Å. At a charge of −1, with five unpaired electrons and 45% of the atoms' spin on one Co, it has 4 Te at 2.61 Å and 6 Cu at 2.87 to 2.90 Å, where Nb had 4 Te at 2.66 Å and 6 Cu at 2.94 Å. At a charge of 0, with four unpaired electrons and 52% of the atoms' spin on one Co, it has 4 Te at 2.57 Å and 6 Cu at 2.85 to 3.03 Å, where Nb had 4 Te at 2.66 Å and 6 Cu at 2.94 Å. At a charge of +1, with one unpaired electron and 72% of the atoms' spin on one Co, it has 4 Te at 2.50 Å and 6 Cu at 2.88 to 3.13 Å, where Nb had 4 Te at 2.66 Å and 6 Cu at 2.94 Å.", "At a charge of 0 the defect can capture an electron from the conduction-band bottom, which frees 0.79 eV. Its luminescence isn't settled, since its level (0/−1) turns on whether one of its orbitals moves with a band edge, which is in doubt, so these numbers are only for information. The atoms then move, by 1.8 amu^½ Å in mass-weighted distance, and give 0.07 eV to phonons, so the emission peaks at 0.72 eV. They relax too little within the cell for the phonons' energy to be told from noise, but by a classical estimate the band is 0.14 eV wide at half its height at 300 K. As it came, that energy is 17 meV, for a Huang–Rhys factor of 3.9, which is only for information. The two states' parabolas cross 2.0 eV up, which is the classical barrier to capture without light. Any error in HSE06's gap passes into these energies.", "Where Co has a partly filled d or f shell, its levels are less sure, since r²SCAN misplaces such a shell. That near the conduction-band bottom, and at so high a charge, (−1/−2) may not lie in the gap at all, given the error of the correction for the cell's size.", "These numbers aren't settled, and are only for information. With the Fermi level at the valence-band top, the formation energy came out at 1.63 eV at a charge of +2, 0.91 eV at +1 and 1.01 eV at 0. Counted from the valence-band top, the runs put the level (+1/0) at 0.10 eV and the level (0/−1) at 0.56 eV.", "At a charge of −3, where it isn't stable, the last carriers may be the band's own, which only so small a cell holds near the defect. The level (−1/−2) lies inside r²SCAN's own conduction band, and would leave the gap if it moved with that edge to HSE06's. Only the nearest neighbours are listed, so longer bonds may be left out."]}, "run_times": {"this_property": ["Our DFT code, r²SCAN single point, 2 runs (16 atoms): 22 s (32 k-points) and 39 s (100 k-points) on 4 vCPUs (AMD EPYC).", "Our DFT code, r²SCAN single point with band energies (16 atoms, 64 k-points, bands at 59 k-points): 23 s on 16 vCPUs (AMD EPYC).", "Our DFT code, r²SCAN single point with band energies, 2 runs (16 atoms): 32 s (64 k-points, bands at 13 k-points) and 33 s (75 k-points, bands at 4 k-points) on 4 vCPUs (AMD EPYC).", "Our DFT code, HSE06 single point with band energies (16 atoms, 75 k-points, bands at 5 k-points): 3.9 min on 32 vCPUs (AMD EPYC).", "Our DFT code, r²SCAN DFPT Γ-point phonons, permittivity and Born charges with their ground state (16 atoms, 64 k-points, further k-points of its own for the field's response): 2.1 min on 16 vCPUs (AMD EPYC).", "pydefect, finite-size charge corrections, 39 runs: 2 to 4 s each on 4 vCPUs, summing to 98 s.", "Its runs, timed or not, include those on the perfect crystal, and any on an element, but not those behind its hull of competing phases."]}}